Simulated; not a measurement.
{"series": "Cr on Ba's site in different crystals", "what_changes": "the host, in order of its band gap", "about": "These values are gathered from the members' own records, and the series may have further members that aren't given here. A pair of members is compared in the methods that have both. The methods disagree on it if two put it in opposite orders, each by more than any stated margin, and it's otherwise too close to tell if one is within that margin. Signs are counted likewise. A percentage is null where the mean size is within the margin. Agreement between methods doesn't show that they're right.", "quantities": [{"quantity": "the donor level, at which it stops being positive, in eV below the conduction-band bottom", "methods_and_checks": ["Each member is one guest atom in a supercell at one k-point, corrected for the cell's size, and usually by a larger cell in r²SCAN, which in narrow gaps has four. With VASP its structures were searched for in PBEsol and relaxed in r²SCAN, with rVV10 where that is named. The hybrids HSE06 and DD-RSH-CAM, in our DFT code, start mainly from those and from each other's, and r²SCAN's levels are set against HSE06's band edges, so the three aren't independent. Spin–orbit coupling is left out. Where an element has several sites, members may be on different ones. A value that isn't settled is left out, and the members' own records have further doubts. On 104 measured levels r²SCAN was 14% of the gap off on average, which passed our mark. It missed on 3d metals on a site and in Ge. On 105 measured levels HSE06 was 13% of the gap off on average, which passed our mark. It missed on 3d metals on a site, on interstitials and in Ge. On 98 measured levels DD-RSH-CAM was 16% of the gap off on average, which passed our mark. It missed on 3d metals on a site, on interstitials, in Ge, on single acceptors, on interstitial hydrogen and on 3d metals. The tests of the method as it's run here weren't blind: the calculation, and our rules for which values count, were refined after results on those cases had been seen, though nothing was fitted to them. In earlier blind tests against measurement, all three passed our mark on hydrogen and missed it on single donors, and r²SCAN passed it on 3d metals and missed it on single acceptors. A level in the gap is never negative, so the tally of signs says nothing here."], "members": [{"member": "BaTiO3 (P4mm)", "note": "The host is probably unstable at 0 K.", "r²SCAN": 0.91, "HSE06": 1.11, "DD-RSH-CAM": 1.73}, {"member": "BaTiO3 (R3m)", "r²SCAN": 1.17, "HSE06": 1.48, "DD-RSH-CAM": 2.09}], "agreement": {"margin": 0.05, "all methods": {"on_each_member's_sign": {"agree": 2, "disagree": 0}, "on_each_pair's_order": {"agree": 1, "disagree": 0}}, "HSE06 against r²SCAN": {"on_each_member's_sign": {"agree": 2, "disagree": 0}, "on_each_pair's_order": {"agree": 1, "disagree": 0}, "mean_difference": 0.255, "mean_absolute_difference_as_percent_of_the_mean_size": 24.5, "mean_absolute_difference_in_changes_between_members_as_percent_of_their_mean_size": 42.3}, "DD-RSH-CAM against r²SCAN": {"on_each_member's_sign": {"agree": 2, "disagree": 0}, "on_each_pair's_order": {"agree": 1, "disagree": 0}, "mean_difference": 0.87, "mean_absolute_difference_as_percent_of_the_mean_size": 83.7, "mean_absolute_difference_in_changes_between_members_as_percent_of_their_mean_size": 38.5}}}, {"quantity": "formation energy from the elements at 0 K, with the Fermi level in mid-gap, in eV", "methods_and_checks": ["The guest comes from its element at 0 K, and any atom that it replaces returns to its own, so no compound limits their chemical potentials. The Fermi level is in the middle of HSE06's gap, and each method has its own lowest charge there. The elements have r²SCAN's structures and magnetic orders in each method, but for weak moments and moves worth under 0.05 eV, and any change that r²SCAN found in a larger supercell is added in each. Unless it's noted otherwise, the r²SCAN and rev-vdW-DF2 values are VASP's, shifted by our DFT code's difference from it on single points in r²SCAN. The HSE06 value comes from the same code and supercells as its levels, with no dispersion forces. The rev-vdW-DF2 value comes from single points in VASP on r²SCAN's structures and spins, at each charge within 0.5 eV of the lowest in r²SCAN. HSE06's and rev-vdW-DF2's formation energies haven't been checked against measurements."], "members": [{"member": "BaTiO3 (P4mm)", "note": "The charge in mid-gap is +3 in r²SCAN, +1 in HSE06, +3 in rev-vdW-DF2. HSE06's value rests on elemental Cr, and a hybrid is poorly suited to a magnetic metal. The host is probably unstable at 0 K.", "r²SCAN": 3.31, "HSE06": 2.85, "rev-vdW-DF2": 3.49}, {"member": "BaTiO3 (R3m)", "note": "HSE06's value rests on elemental Cr, and a hybrid is poorly suited to a magnetic metal.", "r²SCAN": 3.78, "HSE06": 3.37, "rev-vdW-DF2": 4.5}], "agreement": {"margin": 0.1, "all methods": {"on_each_member's_sign": {"agree": 2, "disagree": 0}, "on_each_pair's_order": {"agree": 1, "disagree": 0}}, "HSE06 against r²SCAN": {"on_each_member's_sign": {"agree": 2, "disagree": 0}, "on_each_pair's_order": {"agree": 1, "disagree": 0}, "mean_difference": -0.435, "mean_absolute_difference_as_percent_of_the_mean_size": 12.3, "mean_absolute_difference_in_changes_between_members_as_percent_of_their_mean_size": 10.6}, "rev-vdW-DF2 against r²SCAN": {"on_each_member's_sign": {"agree": 2, "disagree": 0}, "on_each_pair's_order": {"agree": 1, "disagree": 0}, "mean_difference": 0.45, "mean_absolute_difference_as_percent_of_the_mean_size": 12.7, "mean_absolute_difference_in_changes_between_members_as_percent_of_their_mean_size": 114.9}}}]}